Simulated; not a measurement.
{"formula": "ZrOS", "space_group": "P2_13", "property": "large polarons", "method": {"name": "r²SCAN, by Fröhlich's model and Feynman's solution of it, from the band masses, the Born charges and the vibrations at Γ", "program": "dft", "known_error": "In our tests on six simple semiconductors and halides, the electrons' coupling lay within 20% of the value that follows from measurements in five (listed by Devreese, arXiv:cond-mat/0004497) and was half of it in CuCl (whose measured phonon we took from memory), and holes, edges of d or f bands and compounds of Pb, Bi or Po weren't tested."}, "notes": ["Masses are in electron masses, at the polar phonons' energy from each band edge, and α is the Fröhlich coupling. The model leaves out short-range forces, which can trap a carrier whatever its α.", "Here k is in the reciprocal vectors of the cell that is given.", "The remaining notes are on the crystal's structure and ground state.", "The gap in r²SCAN is typically 20 to 30% too narrow, by our tests."], "structure": {"cell": {"a": 5.723}, "sites": [["Zr", "4a", 0.3213, 0.3213, 0.3213], ["O", "4a", 0.905, 0.905, 0.905], ["S", "4a", 0.5821, 0.5821, 0.5821]], "relaxed_in": "r²SCAN", "starting_structure": "a measured one from the Crystallography Open Database"}, "values": {"electron_frohlich_coupling": 1.41, "electron_polaron_binding_meV": 86, "electron_polaron_mass_m_e": 1.7, "hole_frohlich_coupling": 1.25, "hole_polaron_binding_meV": 76, "hole_polaron_mass_m_e": 1.5, "mean_longitudinal_polar_phonon_meV": 60}, "ground_state": {"method": "r²SCAN", "program": "dft", "energy_above_hull_meV_per_atom": 0, "magnetic_order": "none"}, "notes_on_the_results": {"notes": ["ε∞ is 7.01 and ε₀ is 16.9, and 1/ε∞ − 1/ε₀, as a mean over directions, is 0.0837. The longitudinal polar modes that screen most lie between 42 and 78 meV.", "Electrons, at a point near k = (0.4, 0.4, 0.4): the conductivity mass is 1.3, and α uses ⟨√m⟩² = 1.2. Summed over the polar modes, α is 1.41, and with a mean phonon of 60 meV the length √(ħ/2mω) is 7.3 Å. The polaron is bound by 85.5 meV, and its mass is 1.7.", "Holes, at Γ: the conductivity mass is 1.2, and α uses ⟨√m⟩² = 0.96, over 3 bands. Summed over the polar modes, α is 1.25, and with a mean phonon of 60 meV the length √(ħ/2mω) is 8.2 Å. The polaron is bound by 76.1 meV, and its mass is 1.5. By direction and band, the masses run from about 0.33 to 2.0 or more, so one mass stands for them only roughly.", "Each band within 0.12 eV of an edge is calculated out to 0.4 Å⁻¹ from it, and interpolated smoothly between the calculated directions. The conductivity mass is from the carriers' mean squared speed in those bands, by Boltzmann's weights. Their kT is set to two fifths of the phonons' energy, so that a parabolic band's current would be carried at that energy.", "For the coupling and the range of masses, a band is taken as a parabola in each direction, which understates α and the polaron's mass where it flattens further out. Where it doesn't reach the phonons' energy, the parabola is fitted where it comes nearest to that, and is rough. In the coupling, a split-off band counts by its Boltzmann factor at 300 K, or is left out if it's over 0.04 eV away and flat in some direction. A polaron's mass is the conductivity mass times the factor that Feynman's whole solution gives for the ellipsoid that best fits its band.", "The remaining notes are on the crystal's structure and ground state.", "An estimate puts this formula's other structure higher. It rests on a stored DFT result in the DFT code's r²SCAN+rVV10, shifted by a fit to the scale of the DFT code's r²SCAN. Only the shift depends on a structure that a learned potential relaxed."]}, "run_times": {"this_property": ["r²SCAN DFPT Γ-point phonons, permittivity and Born charges with their ground state (12 atoms, 54 k-points, 54-point k-mesh for the density and further k-points of its own for the field's response): 15 s on 16 vCPUs (AMD EPYC).", "r²SCAN single point with band energies (12 atoms, 54 k-points, bands at 133 k-points): 9 s on 16 vCPUs (AMD EPYC).", "r²SCAN single point with band energies (12 atoms, 54 k-points, bands at 56 k-points): 12 s on 4 vCPUs (AMD EPYC).", "Together these used 7.2 vCPU-minutes."]}}